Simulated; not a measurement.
{"formula": "Re2OF8", "space_group": "C2/m", "property": "spin–orbit splittings at the band edges", "method": {"name": "r²SCAN with spin–orbit coupling", "program": "dft", "known_error": "In our tests on 11 semiconductors with no atom heavier than tellurium, r²SCAN's split-off energies were typically 5% under the measured ones (in Carrier and Wei, arXiv:cond-mat/0403409), while its gaps are usually too narrow, and its spin splittings have had only one test against measurement (Sakano et al., arXiv:1205.3005)."}, "notes": ["The bands, and so the gap, were made self-consistent with spin–orbit coupling, with no atom moved.", "The crystal has an inversion, which with time reversal keeps every level twofold, so no band's spins are split.", "Coordinates of k are in the reciprocal axes of the conventional cell."], "caution": "The crystal's structure or ground state is in some doubt; see the notes after the results.", "structure": {"cell": {"a": 6.284, "b": 8.655, "c": 5.677, "beta": 94.52}, "sites": [["Re", "4i", 0.0948, 0, 0.7007], ["O", "2a", 0, 0, 0], ["F", "4i", 0.2243, 0, 0.3841], ["F", "4i", 0.3798, 0, 0.7964], ["F", "8j", 0.1059, 0.2142, 0.7037]], "relaxed_in": "r²SCAN+rVV10", "starting_structure": "a calculated one from the Alexandria database"}, "values": {"r²SCAN_gap_without_the_coupling_eV": 0.37, "r²SCAN_gap_with_the_coupling_eV": 0.35, "valence_top_at": "zone-boundary point k = (0, 1, 0)", "conduction_bottom_at": "Γ", "valence_spin_splitting_meV": 0, "valence_spin_splitting_coefficient_α_eV_Å": 0, "conduction_spin_splitting_meV": 0, "conduction_spin_splitting_coefficient_α_eV_Å": 0}, "ground_state": {"method": "r²SCAN+rVV10", "program": "dft", "energy_above_hull_meV_per_atom": 90, "magnetic_order": "none"}, "notes_on_the_results": {"notes": ["Without the coupling, neither edge is a threefold level that lies clear of the other bands, so no split-off energy is given.", "The remaining notes are on the crystal's structure and ground state.", "In r²SCAN+rVV10, a gap as narrow as this crystal's is often half the real one, or less."]}, "run_times": {"this_property": ["r²SCAN single point, 2 runs (11 atoms): 9 s (60 k-points) and 16 s (240 k-points) on 4 vCPUs (Intel Xeon).", "r²SCAN single point with band energies (11 atoms, 150 k-points, bands at 242 k-points): 7 s on 16 vCPUs (Intel Xeon).", "r²SCAN single point with band energies (11 atoms, 150 k-points, bands at 28 k-points): 15 s on 4 vCPUs (Intel Xeon).", "r²SCAN+SOC single point with band energies (11 atoms, 5×5×5 k-mesh, with a search for the band edges over many further k-points): 10 s on 16 vCPUs (Intel Xeon).", "Together these used 7.2 vCPU-minutes."]}}